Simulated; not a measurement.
{"formula": "RbAlSiO4", "space_group": "Pna2_1", "property": "point defect", "of": {"defect": "P on Si's site"}, "method": {"name": "r²SCAN supercell at one k-point, searched from several starting structures in PBEsol, corrected for its size, and set against HSE06's band edges", "program": "VASP 6.6.1, with our DFT code for the band edges and the permittivity, and pydefect 0.10.1 for the correction"}, "notes": ["Charges from +1 to −1 were calculated, in a supercell of 56 atoms whose images lie 10.2 Å apart. There, at one mean-value k-point, away from Γ, VASP relaxed ten defect structures with PBEsol, and then, with r²SCAN, the best at each charge that the defect held. A relaxation stops, often at its first step in the second functional, once it is predicted to gain under 4 meV more in the first or 8 meV in the second, and that gain is counted. One that runs out of steps may have up to 50 meV left. The size correction (after Kumagai and Oba) uses a static permittivity of 6.5 to 7.7 by axis.", "Only the nearest neighbours are listed, so longer bonds may be left out.", "The remaining notes are on the crystal's structure and ground state.", "The gap in r²SCAN is typically 20 to 30% too narrow, by our tests."], "caution": "Some of these results are doubtful; see the notes after them.", "values": {"stable_charges": null, "transition_levels": null, "formation_energy_with_fermi_level_at_valence_band_top_eV": null, "formation_energy_with_fermi_level_in_mid_gap_eV": null}, "structure": {"cell": {"a": 8.756, "b": 9.209, "c": 5.324}, "sites": [["Rb", "4a", 0.0011, 0.2065, 0], ["Al", "4a", 0.1875, 0.5832, 0.0196], ["Si", "4a", 0.1934, 0.416, 0.52], ["O", "4a", 0.0097, 0.415, 0.5184], ["O", "4a", 0.2423, 0.9595, 0.743], ["O", "4a", 0.2429, 0.0337, 0.2237], ["O", "4a", 0.2476, 0.7564, 0.1024]], "relaxed_in": "r²SCAN", "starting_structure": "a calculated one from the Materials Project"}, "ground_state": {"method": "r²SCAN", "program": "our DFT code", "energy_above_hull_meV_per_atom": 0, "magnetic_order": "none"}, "notes_on_the_results": {"notes": ["The band edges are HSE06's, by our DFT code, 6.3 eV apart. Aligned by the mean electrostatic potential, HSE06's valence-band top lies 0.83 eV below r²SCAN's, and its conduction-band bottom 0.22 eV above r²SCAN's, whose gap is 5.20 eV with the supercell's settings. Unless it is said below, a deep level stays put while those edges move, so its depth changes by that edge's shift.", "The defect's levels aren't settled, since at a charge of −1 the whole cell rearranged. Started from the same rearrangement, the perfect supercell gains nothing that matters in PBEsol, so the rearrangement is the defect's own, and reaches too far for this cell.", "The study goes on without counting those runs of the defect, so none of the numbers below is settled. As the Fermi level rises through the gap, the defect's charge goes from +1 to 0. (+1/0) lies 5.10 eV above the valence-band top and 1.15 eV below the conduction-band bottom: its electron traps itself on and around one P (one with 4 O neighbours). That comes from the closed shell's own orbital, counted from the band edge, which avoids the self-interaction that spreads such a carrier. This level moves with that edge, so HSE06's shift is no part of its depth. In our tests an electron that spreads this far over its neighbours came out up to 1 eV deeper than in HSE06, where that charge often wasn't stable. A missing state could only deepen the donor level.", "At a charge of +1, it has 4 O at 1.52 to 1.55 Å, where Si had 4 O at 1.62 Å. At a charge of 0 the defect has the trapped electron. 31% of its orbital is on one P, with 57% in all on three O nearby. The P's 4 bonds to O, of 1.52 to 1.55 Å, lengthen by between 0.05 and 0.18 Å. The P moves 0.28 Å relative to those neighbours.", "Formation energy, not settled: −0.61 eV with the Fermi level in mid-gap (−3.73 eV at the valence-band top and 1.37 eV at the conduction-band bottom), under the conditions of growth that favour the defect most, with chemical potentials, counted from the elements at 0 K, of −0.20 eV for P and −2.34 eV for Si, in equilibrium with solid Rb₃P₇ (structure by analogy), solid RbAl₁₁O₁₇ from the Materials Project, solid Rb₃PO₄ from the Materials Project and solid Rb₃Al₂(PO₄)₃ from the Materials Project. Where the energy is below zero, the defect would form until it had moved the Fermi level.", "At a charge of 0 the defect can capture a hole from the valence-band top, which frees 5.10 eV. Its luminescence isn't settled, since its levels aren't, so these numbers are only for information. The atoms then move, by 5.4 amu^½ Å in mass-weighted distance, and give 3.69 eV to phonons, so the emission peaks at 1.41 eV. Of that relaxation, 0.55 eV is the correction for the cell's size, mostly for the ions' polarisation beyond it. The motion and its forces are only those within the cell. By the forces that set off that motion, the phonons' mean energy is 61 meV, and so the Huang–Rhys factor is 61. That makes the band 1.11 eV wide at half its height in the cold, and 1.23 eV at 300 K. The two states' parabolas cross 0.14 eV up, which is the classical barrier to capture without light. Any error in HSE06's gap passes into these energies.", "At a charge of −1 at least one starting structure didn't settle, or rearranged the whole cell, and is left out.", "These further numbers aren't settled. Another state at a charge of −1 isn't counted, since the whole cell rearranged. If it is counted, then by r²SCAN's own states, at +1, 0 and −1, without the trapped one, (+1/−1) lies 0.49 eV below the conduction-band bottom."], "on_the_method": {"known_error": "Twenty donors' levels were 0.15 eV from measured ones on average, but the seven deeper than 0.1 eV were 0.4 off and the worst 1.4; formation energies were 0.5 eV off for Schottky and Frenkel pairs, nearly all in halides, and a like calculation of neutral oxygen vacancies was 0.8 eV off."}}, "run_times": {"this_property": ["Our DFT code, r²SCAN single point (28 atoms, 24 k-points): 16 s on 4 vCPUs (AMD EPYC).", "Our DFT code, HSE06 single point with band energies (28 atoms, 18 k-points, bands at 1 k-point): 2.0 min on 16 vCPUs (AMD EPYC).", "Our DFT code, r²SCAN single point with band energies (28 atoms, 54 k-points, bands at 4 k-points): 26 s on 4 vCPUs (AMD EPYC).", "Our DFT code, r²SCAN DFPT Γ-point phonons, permittivity and Born charges with their ground state (28 atoms, 24 k-points, further k-points of its own for the field's response): 70 s on 16 vCPUs (AMD EPYC).", "pydefect, finite-size charge corrections, 14 runs: 2 to 3 s each on 4 vCPUs (Intel Xeon), summing to 29 s.", "Its runs, timed or not, include those on the perfect crystal, and any on an element, but not those behind its hull of competing phases."]}}